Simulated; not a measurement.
{"formula": "Sc5CoPd2", "space_group": "Pbam", "property": "electric field gradients and quadrupole couplings", "method": {"name": "r²SCAN", "program": "our DFT code", "known_error": "In our tests on 74 crystals, none a known magnet or with a U, 83 quadrupole couplings lay typically 10% from the measured ones, but small ones can be far off, and in four salts with nearly degenerate d orbitals Fe's Mössbauer splittings were mostly 1.6 to 3 times too large."}, "notes": ["The gradients are for atoms at rest. Vzz is the tensor's principal value of largest size. A coupling is the size of eQVzz/h, for the isotope's tabulated quadrupole moment Q (Stone, IAEA, INDC(NDS)-0833, 2021). A site's number counts its element's sites in the structure's order.", "The gradient at Pd is what is left of large parts that cancel. In our repeats of gradients over 0.3 × 10²¹ V/m² that passed our other checks, our DFT code's and VASP's sizes differed by over a quarter at 3 of 36 sites of Pd and 12 of 55 of Pt.", "The gradients are those of the magnetic state, whose order, uneven filling of the orbitals or slight distortion can give a site a gradient or an asymmetry that the structure's symmetry forbids. Where it makes a site's atoms differ, the largest is given. An NQR line leaves out the hyperfine field of that order, which would split it.", "The remaining notes are on the crystal's structure and ground state.", "r²SCAN puts the magnetic metals Cr, Fe and Co too low in energy beside many of their compounds, so one that has been made can seem unstable, most of all where that element is among its competing phases.", "r²SCAN can give a metal moments that are too large, or that the real one lacks, and can choose the wrong order."], "caution": "Some of these results are doubtful; see the notes after them.", "structure": {"cell": {"a": 5.897, "b": 11.158, "c": 4.575}, "sites": [["Sc", "2a", 0, 0, 0], ["Sc", "4g", 0.1497, 0.283, 0], ["Sc", "4h", 0.1661, 0.6068, 0.5], ["Co", "2c", 0, 0.5, 0], ["Pd", "4h", 0.1398, 0.8722, 0.5]], "relaxed_in": "r²SCAN", "starting_structure": "a calculated one from the Alexandria database"}, "values": {"sites": {"Sc1": {"Vzz_1e21_V_per_m2": 1.95, "asymmetry": 0.26, "Vzz_axis": "at 70° to its shortest bond (to Pd)", "isotope": "45Sc", "quadrupole_coupling_size_MHz": 10.4, "highest_NQR_line_MHz": 2.21}, "Sc2": {"Vzz_1e21_V_per_m2": 1.55, "asymmetry": 0.61, "Vzz_axis": "at 58° to its shortest bond (to Co)", "isotope": "45Sc", "quadrupole_coupling_size_MHz": 8.23, "highest_NQR_line_MHz": 1.69}, "Sc3": {"Vzz_1e21_V_per_m2": -0.6, "asymmetry": 0.36, "Vzz_axis": "towards a neighbouring Pd", "isotope": "45Sc", "quadrupole_coupling_size_MHz": 3.21, "highest_NQR_line_MHz": 0.679}, "Co": {"Vzz_1e21_V_per_m2": -3.13, "asymmetry": 0.91, "isotope": "59Co", "quadrupole_coupling_size_MHz": 31.8, "highest_NQR_line_MHz": 6.22}, "Pd": {"Vzz_1e21_V_per_m2": 4.71, "asymmetry": 0.71, "isotope": "105Pd", "quadrupole_coupling_size_MHz": 75.2, "highest_NQR_line_MHz": 20.9}}}, "ground_state": {"method": "r²SCAN", "program": "our DFT code", "energy_above_hull_meV_per_atom": 51, "magnetic_order": "antiferromagnetic", "kind_of_order_is_decided_in_this_method": false}, "notes_on_the_results": {"notes": ["At Co and Pd, a coarser mesh of k-points may change the gradient by up to a quarter, or by 0.04 × 10²¹ V/m² where it is small.", "Where the asymmetry is near 1, Vzz's sign and axis say little.", "The remaining notes are on the crystal's structure and ground state.", "The magnetic order is undecided, since the lowest states are too close to rank with confidence."]}, "run_times": {"this_property": ["Our DFT code, r²SCAN single point with electric field gradients, 2 runs (16 atoms, spin-polarised): 79 s (288 k-points) and 2.0 min (588 k-points) on 16 vCPUs (AMD EPYC)."]}}